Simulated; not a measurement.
{"formula": "C10H8N4O2", "space_group": "P-1", "property": "electric field gradients and quadrupole couplings", "method": {"name": "r²SCAN+rVV10", "program": "dft", "known_error": "In our tests on 74 crystals, 83 quadrupole couplings of various elements lay typically 10% from the measured ones, and within 25% four times in five, though small ones can be far off."}, "notes": ["The gradients are for atoms at rest. Vzz is the tensor's principal value of largest size. A coupling is the size of eQVzz/h, for the isotope's tabulated quadrupole moment Q (Stone, IAEA, INDC(NDS)-0833, 2021). A site's number counts its element's sites in the structure's order.", "Our tests had no ²H, and no ¹⁴N in a molecule. Where water or a CH₃, NH₃ or NH₄ group turns, a measured coupling is an average, and can be far smaller.", "The remaining notes are on the crystal's structure and ground state.", "In a crystal of molecules, the gap in r²SCAN+rVV10 was typically 35 to 45% narrower than by G₀W₀ in our tests."], "values": {"sites": {"C1": {"Vzz_1e21_V_per_m2": 3.19, "asymmetry": 0.05}, "C2": {"Vzz_1e21_V_per_m2": 2.88, "asymmetry": 0.28}, "C3": {"Vzz_1e21_V_per_m2": 3.71, "asymmetry": 0.04}, "C4": {"Vzz_1e21_V_per_m2": 3.85, "asymmetry": 0.09}, "C5": {"Vzz_1e21_V_per_m2": 2.89, "asymmetry": 0.32}, "C6": {"Vzz_1e21_V_per_m2": 3.0, "asymmetry": 0.78}, "C7": {"Vzz_1e21_V_per_m2": -2.62, "asymmetry": 0.63}, "C8": {"Vzz_1e21_V_per_m2": 3.47, "asymmetry": 0.13}, "C9": {"Vzz_1e21_V_per_m2": -2.59, "asymmetry": 0.61}, "C10": {"Vzz_1e21_V_per_m2": 3.21, "asymmetry": 0.73}, "H1": {"Vzz_1e21_V_per_m2": 2.81, "asymmetry": 0.06, "isotope": "2H", "quadrupole_coupling_size_MHz": 0.194, "highest_NQR_line_MHz": 0.148}, "H2": {"Vzz_1e21_V_per_m2": 2.81, "asymmetry": 0.05, "isotope": "2H", "quadrupole_coupling_size_MHz": 0.194, "highest_NQR_line_MHz": 0.148}, "H3": {"Vzz_1e21_V_per_m2": 2.9, "asymmetry": 0.07, "isotope": "2H", "quadrupole_coupling_size_MHz": 0.2, "highest_NQR_line_MHz": 0.154}, "H4": {"Vzz_1e21_V_per_m2": 2.91, "asymmetry": 0.06, "isotope": "2H", "quadrupole_coupling_size_MHz": 0.201, "highest_NQR_line_MHz": 0.154}, "H5": {"Vzz_1e21_V_per_m2": 2.85, "asymmetry": 0.04, "isotope": "2H", "quadrupole_coupling_size_MHz": 0.197, "highest_NQR_line_MHz": 0.15}, "H6": {"Vzz_1e21_V_per_m2": 2.72, "asymmetry": 0.05, "isotope": "2H", "quadrupole_coupling_size_MHz": 0.188, "highest_NQR_line_MHz": 0.143}, "H7": {"Vzz_1e21_V_per_m2": 2.79, "asymmetry": 0.08, "isotope": "2H", "quadrupole_coupling_size_MHz": 0.193, "highest_NQR_line_MHz": 0.149}, "H8": {"Vzz_1e21_V_per_m2": 2.88, "asymmetry": 0.07, "isotope": "2H", "quadrupole_coupling_size_MHz": 0.199, "highest_NQR_line_MHz": 0.153}, "O1": {"Vzz_1e21_V_per_m2": 22.9, "asymmetry": 0.71, "isotope": "17O", "quadrupole_coupling_size_MHz": 14.2, "highest_NQR_line_MHz": 3.94}, "O2": {"Vzz_1e21_V_per_m2": 22.7, "asymmetry": 0.79, "isotope": "17O", "quadrupole_coupling_size_MHz": 14.0, "highest_NQR_line_MHz": 3.84}, "N1": {"Vzz_1e21_V_per_m2": -9.38, "asymmetry": 0.2, "Vzz_axis": "at 59° to its shortest bond (to C)", "isotope": "14N", "quadrupole_coupling_size_MHz": 4.64, "highest_NQR_line_MHz": 3.71}, "N2": {"Vzz_1e21_V_per_m2": -6.24, "asymmetry": 0.75, "Vzz_axis": "at 87° to its shortest bond (to O)", "isotope": "14N", "quadrupole_coupling_size_MHz": 3.08, "highest_NQR_line_MHz": 2.89}, "N3": {"Vzz_1e21_V_per_m2": -6.0, "asymmetry": 0.75, "Vzz_axis": "at 88° to its shortest bond (to O)", "isotope": "14N", "quadrupole_coupling_size_MHz": 2.96, "highest_NQR_line_MHz": 2.78}, "N4": {"Vzz_1e21_V_per_m2": -9.54, "asymmetry": 0.19, "Vzz_axis": "at 60° to its shortest bond (to C)", "isotope": "14N", "quadrupole_coupling_size_MHz": 4.72, "highest_NQR_line_MHz": 3.76}}}, "structure": {"cell": {"a": 6.106, "b": 8.175, "c": 10.03, "alpha": 99.16, "beta": 93.88, "gamma": 106.85}, "sites": [["C", "2i", -0.0121, 0.2817, 0.4668], ["C", "2i", 0.0135, 0.148, 0.6605], ["C", "2i", 0.1203, 0.8131, 0.4397], ["C", "2i", 0.1208, 0.2448, 0.1102], ["C", "2i", 0.1527, 0.4228, 0.1304], ["C", "2i", 0.2269, 0.3316, 0.4753], ["C", "2i", 0.25, 0.2099, 0.6605], ["C", "2i", 0.3116, 0.1857, 0.1209], ["C", "2i", 0.3788, 0.5305, 0.1587], ["C", "2i", 0.4708, 0.692, 0.85], ["H", "2i", 0.0518, 0.8462, 0.9124], ["H", "2i", 0.0115, 0.4773, 0.1233], ["H", "2i", 0.0601, 0.9238, 0.2633], ["H", "2i", 0.1118, 0.6859, 0.6126], ["H", "2i", 0.3066, 0.8545, 0.4451], ["H", "2i", 0.2984, 0.0489, 0.1074], ["H", "2i", 0.3178, 0.4043, 0.4037], ["H", "2i", 0.3193, 0.7347, 0.8424], ["O", "2i", 0.2712, 0.7672, 0.1082], ["O", "2i", 0.353, 0.012, 0.7756], ["N", "2i", 0.3589, 0.2952, 0.5712], ["N", "2i", 0.3937, 0.1678, 0.7623], ["N", "2i", 0.4142, 0.7153, 0.1717], ["N", "2i", 0.4353, 0.521, 0.8334]], "relaxed_in": "r²SCAN+rVV10", "starting_structure": "a measured one from the Crystallography Open Database"}, "ground_state": {"method": "r²SCAN+rVV10", "program": "dft", "energy_above_hull_meV_per_atom": 439, "magnetic_order": "none"}, "notes_on_the_results": {"notes": ["By Löwdin's projections, N1's p orbital along the axis of Vzz holds 1.61 electrons, and the two across it 1.15 each on average; N2's p orbital along the axis of Vzz holds 1.36 electrons, and the two across it 1.06 each on average; N4's p orbital along the axis of Vzz holds 1.61 electrons, and the two across it 1.15 each on average. These counts move charge from anions to cations, so they compare only between sites with like neighbours, and to about 0.03 electron. In our tests such counts followed large changes of a gradient, but not always those of about 10%."]}, "run_times": {"this_property": ["r²SCAN+rVV10 single point with electric field gradients (48 atoms, 96 k-points): 36 s on 16 vCPUs (Intel Xeon).", "r²SCAN+rVV10 single point (48 atoms, 96 k-points): 60 s on 16 vCPUs (Intel Xeon).", "Together these used 26 vCPU-minutes."]}}